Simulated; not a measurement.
{"formula": "Ti3Ta3Si4", "space_group": "Amm2", "property": "surface energy and work function", "of": {"face": "(0 0 1)", "terminations": ["Ti2Si2, with Si at 1.22 Å beneath it as cut", "Si, with Ti at 0.46 Å beneath it as cut"]}, "method": {"name": "r²SCAN on a slab", "program": "dft", "known_error": "In our r²SCAN tests, work functions were 0.2 eV too low on average and up to 0.7 (37 faces of 16 crystals), and five elements' mean surface energies within 21% of measurement; compounds' are untested."}, "notes": ["The surface stress is rough: in our test on one face of a metal, it went from 0.8 to 1.9 N/m with the mesh and the thickness.", "The cut breaks 24.7 Ti–Si (2.63 to 2.64 Å), 21.6 Ti–Ta (3.02 to 3.49 Å), 6.2 Ta–Si (2.61 Å), 6.2 Ti–Ti (3.49 Å) and 3.1 Si–Si (2.37 Å) bonds per nm², for the two new faces together.", "The slab's two sides differ, so its energy and stress are their means, and any pair of numbers is in the order of the terminations.", "The slab is bare and stoichiometric. A learned potential (PET-OMat) chose its cut and starting positions, from which r²SCAN relaxed it, with its middle held. A reconstruction may have been missed, and no other thickness was tried.", "The values leave out spin–orbit coupling."], "values": {"mean_surface_energy_J_per_m2": 2.66, "work_function_eV": [4.42, 4.48], "mean_tensile_surface_stress_averaged_over_directions_N_per_m": 2.1, "outer_atoms_move_out_from_slab_middle_A": [{"Si": 0.09, "Ti": -0.25}, {"Si": -0.01}]}, "structure": {"cell": {"a": 3.438, "b": 9.414, "c": 9.46}, "sites": [["Ti", "2a", 0, 0, 0], ["Ti", "4d", 0, 0.1721, 0.3288], ["Ta", "2a", 0, 0, 0.6556], ["Ta", "4e", 0.5, 0.2495, 0.579], ["Si", "2b", 0.5, 0, 0.201], ["Si", "2b", 0.5, 0, 0.4511], ["Si", "4e", 0.5, 0.1276, 0.8312]], "relaxed_in": "r²SCAN", "starting_structure": "a guess, made by putting other elements into another crystal's structure, and relaxing or resizing it with learned potentials", "slab": {"atoms": 30, "thickness_A": 14.2, "surface_cell": {"a": 3.44, "b": 9.41, "gamma": 90.0}}}, "ground_state": {"method": "r²SCAN", "program": "dft", "energy_above_hull_meV_per_atom": 0, "magnetic_order": "none"}, "notes_on_the_results": {"notes": ["Another cut of this face gives 2.69 J/m², as the mean of its two sides."]}, "run_times": {"this_property": ["The learned potential PET-OMat, first guess at the structure, which DFT may not use (10 atoms): 7 s on 4 vCPUs (Intel Xeon).", "The learned potential PET-OMat, screening and relaxations of candidate slabs, 3 runs (at most 112 atoms): from 45 s (1 face) to 2.9 min (14 faces) on 16 vCPUs, summing to 4.4 min.", "r²SCAN relaxation in a fixed cell, 6 runs (cell with vacuum): from 43 s (20 atoms, 66 k-points, 5 steps) to 2.2 min (50 atoms, 20 k-points, 5 steps) on 16 vCPUs, summing to 7.6 min.", "r²SCAN single point, 10 runs: from 19 s (10 atoms, 1,344 k-points) to 2.2 min (30 atoms, 96 k-points, cell with vacuum) on 16 vCPUs, summing to 11 min.", "Together these used 6.2 vCPU-hours.", "These runs were for 6 cuts of its faces together."]}}